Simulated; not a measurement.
{"conductor": "Rh (fcc)", "grain_boundary": "asymmetric 52.2° boundary (3 -4 0)/(2 -11 10) (Σ75)", "guest": "O", "series": ["One O atom in each repeat of the asymmetric 52.2° boundary (3 -4 0)/(2 -11 10) (Σ75) of Rh (fcc)"], "method_of_the_energies": "Plane-wave PAW DFT in our DFT code, at 0 K, without vibrations or spin–orbit coupling. The periodic cell has 236 atoms, and two boundaries about 15 Å apart, which an inversion makes alike. r²SCAN relaxed its atoms (to 0.015 eV/Å, on a coarser mesh, and without the program's test for saddles) and its third vector. The energies are single points on a mesh of 20 k-points in the whole zone, in a single layer along the normal, with a Gaussian smearing of 0.15 eV extrapolated to none, and with the search for lower electronic states on. Those in PBEsol and RPBE are on r²SCAN's structures, scaled evenly to each method's own bulk volume. The plane waves fade out smoothly around 540 eV in r²SCAN, 510 eV in PBEsol and 510 eV in RPBE. The segregation energy is the cost of moving the guest to the boundary from the perfect crystal, so a negative one favours the boundary. In the perfect crystal the guest has the lowest of 3 forms that r²SCAN relaxed, in holes that a learned potential proposed or in an atom's place. That cell is fixed, and has 144 sites and 72 k-points. Any of the host's atoms that are gained or lost count at the bulk's energy. The clean boundary has the same cutoffs and k-points.", "method_of_the_resistance": "Landauer transmission at zero bias between two semi-infinite perfect crystals, from plane-wave PAW DFT in our DFT code, in r²SCAN, PBEsol and LAK (the meta-GGA of Lebeda, Aschebrock and Kümmel), all on one structure. The junction's potential comes from a slab of 353 atoms, with about 15 Å or more of each crystal, k-points that span 38 Å or more, a Gaussian smearing of 0.1 eV and no search for lower electronic states. Each crystal's potential comes from a bulk run of its own. The plane waves fade out smoothly around 540 eV in r²SCAN, 510 eV in PBEsol and 570 eV in LAK. The conductance per area, G, is averaged over the electrons' energies at 300 K, with the atoms at rest, and is summed over 52 inequivalent k-points in r²SCAN, on a fixed mesh of 10×10. With G₁ and G₂ the perfect crystals' ballistic conductances, the specific resistance is 1/G − (1/G₁ + 1/G₂)/2, a formula that takes the arriving electrons' directions to be randomised. 1 fΩ m² is 10⁻¹⁵ Ω m². The junction is one boundary of the periodic cell, cut midway to the next on each side, and not relaxed again. The program's second, refined self-consistent run was left out.", "structure_found_by": "The clean boundary is the lowest that r²SCAN relaxed after a search on learned potentials. The learned potential PET-MAD relaxed one O atom in each of 190 of the boundary's holes, which gave 164 unlike sites that lie within 4 Å of its plane and beside a disturbed atom. This series takes that potential's three lowest, and others spread evenly over its ranks. This one was number 52 from the lowest, and r²SCAN relaxed it, with no annealing. The guests repeat with the cell.", "tests": "For three lone O and C atoms at such boundaries in Ru and Cu, finer meshes at the boundary changed the segregation energy by at most 0.025 eV (2.5%). A finer sum over k-points, with 15 Å of each crystal in place of 11, changed the added resistance by at most 3% of itself. Thicker grains weren't tested with a guest. Without one, grains about 1.7 times as thick changed the resistance by 7% in MoSi2, by 4% in Cu and by under 2% in seven other conductors. On 15 ordered grain boundaries in 11 conductors, 25 Å of each crystal in the slab changed the resistance by at most 0.5%. As a second code, SIESTA with TBtrans repeated 21 of our smaller general boundaries and faults in PBEsol, on the same structures and by the same formula. Of those, 9 had guests, and all were drawn at random. Our DFT code's whole resistance differed from SIESTA's by a median 0.9%, and by at most 19%.", "lab_check": "We found no usable measurement of what a known amount of an impurity adds to a boundary's resistance. On elemental metals' clean boundaries this method missed its lab check, as in earlier studies, since real polycrystals resisted up to several times as much. These energies haven't been compared with measurements.", "geometry": {"chosen": "At random, from the boundaries with unlike planes on the two sides that fit a small periodic cell, are turned by over 15° and lie over 10° from a symmetric one, leaving out those near Σ3 to Σ11. It stands for a general boundary, but isn't a draw from a real film's.", "lower grain": {"plane": "(3 -4 0)", "along_x": "[4 3 1]"}, "upper grain": {"plane": "(2 -11 10)", "along_x": "[5 0 -1]"}, "disorientation_deg": 52.2, "that_smallest_equivalent_rotation's_axis_from_the_boundary's_normal_deg": 90, "sigma": 75, "largest_strain_of_either_grain_in_the_plane_percent": 0.0, "r²SCAN_lattice_constants_A": [3.801, 3.801, 3.801]}, "doubts": ["Some of these results are doubtful; see the notes after them."], "guests_per_nm2": 0.92, "segregation_energy_eV": {"r²SCAN": -0.88, "PBEsol": -1.06, "RPBE": -0.92}, "resistance": {"r²SCAN": {"specific_resistance_fOhm_m2": 0.416, "conductance_per_fOhm_m2": 1.183, "perfect_crystal's_ballistic_conductance_per_fOhm_m2": {"lower grain": 2.34, "upper grain": 2.32}, "percent_of_channels_reflected": {"lower grain": 49.5, "upper grain": 48.9}, "percent_that_must_reflect_for_want_of_a_channel_at_the_same_wavevector_of_this_cell": {"lower grain": 3.0, "upper grain": 2.0}, "change_in_the_resistance_on_every_other_k_point_percent": 0.5}, "PBEsol": {"specific_resistance_fOhm_m2": 0.423, "conductance_per_fOhm_m2": 1.169, "perfect_crystal's_ballistic_conductance_per_fOhm_m2": {"lower grain": 2.33, "upper grain": 2.3}, "percent_of_channels_reflected": {"lower grain": 49.8, "upper grain": 49.2}, "percent_that_must_reflect_for_want_of_a_channel_at_the_same_wavevector_of_this_cell": {"lower grain": 3.0, "upper grain": 2.0}, "change_in_the_resistance_on_every_other_k_point_percent": 0.5}, "LAK": {"specific_resistance_fOhm_m2": 0.408, "conductance_per_fOhm_m2": 1.198, "perfect_crystal's_ballistic_conductance_per_fOhm_m2": {"lower grain": 2.35, "upper grain": 2.33}, "percent_of_channels_reflected": {"lower grain": 49.1, "upper grain": 48.6}, "percent_that_must_reflect_for_want_of_a_channel_at_the_same_wavevector_of_this_cell": {"lower grain": 3.0, "upper grain": 2.0}, "change_in_the_resistance_on_every_other_k_point_percent": 0.0}}, "its_range_across_methods_as_percent_of_their_mean": 3.7, "resistivity_that_one_such_boundary_across_a_line_every_10_nm_would_add_uOhm_cm": {"r²SCAN": 4.16, "PBEsol": 4.23, "LAK": 4.08}, "the_clean_boundary": {"r²SCAN_energy_J_m2": 1.53, "specific_resistance_fOhm_m2": {"r²SCAN": 0.414, "PBEsol": 0.423, "LAK": 0.403}}, "added_resistance": {"fOhm_m2": {"r²SCAN": 0.002, "PBEsol": 0.0, "LAK": 0.005}, "as_percent_of_the_clean": {"r²SCAN": 0.5, "PBEsol": -0.1, "LAK": 1.2}, "agreement": "It's within our margin of 1.5% in every method.", "fOhm_m2_on_every_other_k_point": {"r²SCAN": 0.003, "PBEsol": -0.001, "LAK": 0.005}}, "the_boundary": {"about": "In r²SCAN, against the perfect crystal with as many atoms. An atom is disturbed if its dozen or so nearest neighbours lie, as a root mean square, over 0.27 Å from their places on either side. Those counts, the distances and the holes are of the host's atoms alone. A guest's neighbours reach to 1.25 times its shortest bond to another element, allowing for the atoms' sizes.", "guests": [{"height_over_the_boundary's_plane_A": 1.2, "neighbours_A": [["Rh", 2.0], ["Rh", 2.03], ["Rh", 2.05], ["Rh", 2.2]], "Voronoi_volume_A3": 12.8, "Bader_charge_e": -0.86}], "the_guest_in_the_bulk": {"sort": "an added atom", "neighbours_A": [["Rh", 1.91], ["Rh", 1.91], ["Rh", 1.91], ["Rh", 1.91]], "Voronoi_volume_A3": 10.2, "Bader_charge_e": -0.87}, "farthest_that_a_host_atom_moved_A": 1.4, "with_the_guests": {"repeat's_area_A2": 108.3, "excess_volume_A3_per_A2": 0.36, "disturbed_atoms_per_nm2": 36.0, "thickness_of_their_layer_A": 6.1, "change_in_pairs_within_3.24_A_per_nm2": {"Rh–Rh": -21.2}, "shortest_distances_A": {"Rh–Rh": {"here": 2.44, "in_the_bulk": 2.69}}, "roomiest_hole's_distance_to_its_atoms_A": {"here": 2.26, "in_the_bulk": 1.9}}, "clean": {"repeat's_area_A2": 108.3, "excess_volume_A3_per_A2": 0.29, "disturbed_atoms_per_nm2": 36.0, "thickness_of_their_layer_A": 7.5, "change_in_pairs_within_3.24_A_per_nm2": {"Rh–Rh": -22.2}, "shortest_distances_A": {"Rh–Rh": {"here": 2.46, "in_the_bulk": 2.69}}, "roomiest_hole's_distance_to_its_atoms_A": {"here": 2.19, "in_the_bulk": 1.9}}}, "structure": {"repeat_in_the_plane_A": [[9.6897, 0.0, 0.0], [2.2361, 11.1804, 0.0]], "lower_crystal": {"fills_the_heights_below_A": 0.0, "vectors_A": [[0.7454, 3.7268, 0.0], [-8.9443, 3.7268, 0.0], [-2.6088, 0.5218, 0.3801]], "atoms_A": [["Rh", 6.895, 3.466, -0.19]]}, "atoms_between_A": [["Rh", 5.025, 7.706, 0.188], ["Rh", 4.289, 3.988, 0.199], ["Rh", 3.546, 0.263, 0.2], ["Rh", 1.68, 4.509, 0.568], ["Rh", 2.42, 8.233, 0.569], ["Rh", 0.936, 0.785, 0.573], ["Rh", 8.009, 1.305, 0.934], ["Rh", 9.497, 8.757, 0.937], ["Rh", 8.762, 5.034, 0.964], ["Rh", 6.889, 9.276, 1.33], ["Rh", 5.411, 1.831, 1.336], ["Rh", 6.15, 5.552, 1.34], ["Rh", 4.286, 9.803, 1.707], ["Rh", 3.537, 6.069, 1.71], ["Rh", 2.806, 2.35, 1.717], ["Rh", 11.366, 10.327, 2.081], ["Rh", 9.874, 2.872, 2.085], ["Rh", 10.624, 6.593, 2.1], ["Rh", 8.751, 10.845, 2.444], ["Rh", 8.009, 7.117, 2.458], ["Rh", 7.268, 3.398, 2.477], ["Rh", 5.389, 7.633, 2.847], ["Rh", 3.915, 0.197, 2.852], ["Rh", 4.666, 3.92, 2.867], ["Rh", 1.307, 0.718, 3.221], ["Rh", 2.792, 8.167, 3.225], ["Rh", 2.049, 4.419, 3.233], ["Rh", 8.371, 1.238, 3.568], ["Rh", 9.866, 8.681, 3.579], ["Rh", 9.125, 4.95, 3.623], ["Rh", 7.242, 9.194, 3.978], ["Rh", 5.792, 1.768, 4.007], ["Rh", 6.524, 5.491, 4.012], ["Rh", 4.651, 9.747, 4.343], ["Rh", 3.177, 2.297, 4.376], ["Rh", 3.9, 5.982, 4.376], ["Rh", 2.048, 10.235, 4.743], ["Rh", 10.235, 2.793, 4.746], ["Rh", 1.306, 6.498, 4.751], ["Rh", 9.091, 10.765, 5.058], ["Rh", 8.38, 7.033, 5.115], ["Rh", 7.645, 3.331, 5.201], ["Rh", 4.311, 0.166, 5.513], ["Rh", 5.75, 7.55, 5.528], ["Rh", 5.059, 3.862, 5.559], ["Rh", 3.152, 8.103, 5.858], ["Rh", 1.715, 0.66, 5.889], ["Rh", 2.374, 4.332, 5.95], ["Rh", 8.754, 1.094, 6.137], ["Rh", 10.269, 8.554, 6.204], ["Rh", 9.484, 4.887, 6.302], ["Rh", 7.632, 9.109, 6.632], ["Rh", 6.852, 5.486, 6.713], ["Rh", 6.217, 1.741, 6.775], ["Rh", 5.102, 9.653, 6.901], ["Rh", 3.591, 2.273, 7.02], ["Rh", 4.218, 5.88, 7.025], ["Rh", 0.715, 2.643, 7.39], ["Rh", 1.675, 6.42, 7.487], ["Rh", 9.57, 10.517, 7.567], ["Rh", 2.586, 10.392, 7.584], ["Rh", 8.769, 6.949, 7.693], ["Rh", 4.617, 0.091, 8.124], ["Rh", 8.006, 3.632, 8.145], ["Rh", 5.311, 3.988, 8.283], ["Rh", 3.772, 7.909, 8.352], ["Rh", 6.392, 7.788, 8.511], ["Rh", 8.502, 1.188, 8.662], ["Rh", 2.364, 4.209, 8.671], ["Rh", 10.905, 8.583, 8.787], ["Rh", 2.372, 1.476, 9.076], ["Rh", 4.882, 10.038, 9.354], ["Rh", 6.109, 1.967, 9.534], ["Rh", 9.539, 5.396, 9.683], ["Rh", 8.644, 10.612, 9.848], ["Rh", 8.829, 8.04, 9.939], ["Rh", 9.948, 2.8, 9.994], ["O", 6.121, 4.94, 10.095], ["Rh", 0.463, 0.01, 10.207], ["Rh", 3.392, 6.018, 10.305], ["Rh", 3.86, 3.177, 10.48], ["Rh", 3.056, 8.633, 10.574], ["Rh", 4.217, 0.542, 10.735], ["Rh", 7.604, 3.785, 10.852], ["Rh", 7.118, 6.493, 10.866], ["Rh", 6.736, 9.095, 10.902], ["Rh", 7.97, 1.133, 11.225], ["Rh", 10.511, 9.635, 11.374], ["Rh", 10.869, 7.012, 11.385], ["Rh", 1.648, 4.401, 11.483], ["Rh", 1.978, 1.685, 11.692], ["Rh", 5.244, 4.885, 11.944], ["Rh", 4.568, 10.222, 11.953], ["Rh", 4.914, 7.561, 11.998], ["Rh", 5.707, 2.224, 12.166], ["Rh", 8.319, 10.739, 12.417], ["Rh", 9.05, 5.438, 12.504], ["Rh", 8.631, 8.066, 12.515], ["Rh", 9.417, 2.804, 12.633], ["Rh", 0.09, 0.125, 12.87], ["Rh", 3.06, 6.003, 13.046], ["Rh", 2.702, 8.649, 13.094], ["Rh", 3.449, 3.326, 13.158], ["Rh", 3.836, 0.678, 13.383], ["Rh", 6.436, 9.195, 13.551], ["Rh", 6.801, 6.532, 13.604], ["Rh", 7.179, 3.884, 13.646], ["Rh", 7.554, 1.214, 13.862], ["Rh", 10.163, 9.737, 14.059], ["Rh", 10.525, 7.084, 14.11], ["Rh", 1.203, 4.423, 14.16], ["Rh", 1.587, 1.763, 14.345], ["Rh", 4.199, 10.29, 14.569], ["Rh", 4.946, 4.969, 14.629], ["Rh", 4.573, 7.626, 14.658], ["Rh", 5.321, 2.322, 14.836], ["Rh", 7.931, 10.837, 15.062], ["Rh", 8.293, 8.181, 15.168]], "upper_crystal": {"fills_the_heights_above_A": 15.181, "vectors_A": [[9.6897, 0.0, 0.0], [2.2361, 11.1804, 0.0], [0.3727, -2.6585, 0.1267]], "atoms_A": [["Rh", 8.671, 5.519, 15.245]]}}, "notes_on_the_results": {"doubts": ["The host has changed its form, which the added resistance includes. With the guests taken out again, r²SCAN relaxes it to 1.28 eV a repeat above the clean form, where it has 0.421 fΩ m² against the clean form's 0.414."]}, "run_times": ["relaxations of the guest in the boundary's holes, on the learned potential PET-MAD (236 atoms): 959 s on 32 vCPUs (AMD EPYC).", "r²SCAN relaxation of the boundary with its guest, in our DFT code (236 atoms): 364 s on 32 vCPUs (AMD EPYC).", "r²SCAN single points of the grains' perfect crystals, in our DFT code, 2 runs (1 atoms): 9 to 11 s each on one H200.", "r²SCAN relaxation of the clean boundary, in our DFT code (234 atoms): 13 s on one H200.", "relaxations of the guest in the perfect crystal's holes, on the learned potential PET-MAD (145 atoms): 76 s on 32 vCPUs (AMD EPYC).", "r²SCAN relaxation of the guest in the perfect crystal, in our DFT code, 3 runs (144 to 145 atoms): 12 to 27 s each on one H200.", "r²SCAN single point of the perfect supercell, in our DFT code, 2 runs (144 atoms): 12 to 71 s each on one H200.", "r²SCAN single point of the guest in the perfect crystal, in our DFT code (145 atoms): 108 s on one H200.", "PBEsol relaxation of the bulk, in our DFT code (1 atoms): 6 s on 16 vCPUs (AMD EPYC).", "PBEsol single point of the guest in the perfect crystal, in our DFT code (145 atoms): 65 s on one H200.", "PBEsol single point of the perfect supercell, in our DFT code (144 atoms): 40 s on one H200.", "RPBE relaxation of the bulk, in our DFT code (1 atoms): 6 s on 16 vCPUs (AMD EPYC).", "RPBE single point of the guest in the perfect crystal, in our DFT code (145 atoms): 72 s on one H200.", "RPBE single point of the perfect supercell, in our DFT code (144 atoms): 49 s on one H200.", "r²SCAN single point of the bicrystal with its guests, in our DFT code (236 atoms): 113 s on one H100.", "PBEsol single point of the bicrystal with its guests, in our DFT code (236 atoms): 59 s on one H100.", "PBEsol single points of the grains' perfect crystals, in our DFT code (1 atoms): 9 s on one H200.", "RPBE single point of the bicrystal with its guests, in our DFT code (236 atoms): 90 s on one H100.", "RPBE single points of the grains' perfect crystals, in our DFT code (1 atoms): 26 s on one H200.", "r²SCAN single point of the bicrystal, in our DFT code (234 atoms): 86 s on one H200.", "PBEsol single point of the bicrystal, in our DFT code (234 atoms): 45 s on one H200.", "RPBE single point of the bicrystal, in our DFT code (234 atoms): 47 s on one H200.", "r²SCAN transmission in our DFT code, 2 runs (352 to 353 atoms): 360 to 404 s each on one H100.", "PBEsol transmission in our DFT code (353 atoms): 328 s on one H100.", "LAK transmission in our DFT code (353 atoms): 406 s on one H100.", "r²SCAN transmission in our DFT code (352 atoms): 348 s on one H200.", "PBEsol transmission in our DFT code (352 atoms): 301 s on one H200.", "LAK transmission in our DFT code (352 atoms): 393 s on one H200.", "r²SCAN relaxation of the boundary with its guests taken out again, in our DFT code (234 atoms): 216 s on 32 vCPUs (AMD EPYC)."]}